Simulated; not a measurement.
{"formula": "Ge2As2Se5", "space_group": "P-3m1", "property": "electronic permittivity and Born charges", "method": {"name": "HSE06 perturbation theory, with the ions held, on the structure from r²SCAN+rVV10", "program": "dft", "known_error": "In our tests of HSE06 on 19 crystals without moments, the electronic permittivity was typically 2% from the measured one, and at worst 35% too low."}, "caution": "Some of these results are doubtful; see the notes after them.", "structure": {"cell": {"a": 3.849, "c": 15.819}, "sites": [["Ge", "2d", "1/3", "2/3", 0.1059], ["As", "2c", 0, 0, 0.3195], ["Se", "1a", 0, 0, 0], ["Se", "2d", "1/3", "2/3", 0.408], ["Se", "2d", "1/3", "2/3", 0.7919]], "relaxed_in": "r²SCAN+rVV10", "starting_structure": "a calculated one from the Alexandria database"}, "values": {"electronic_permittivity": null, "refractive_index": null, "principal_refractive_indices": null, "birefringence": null, "reflectance_below_the_gap": null, "electronic_polarisability_Å3_per_formula_unit": null, "electronic_permittivity_tensor": null, "born_charges_e": null}, "ground_state": {"method": "r²SCAN+rVV10", "program": "dft", "energy_above_hull_meV_per_atom": 98, "magnetic_order": "none"}, "notes_on_the_results": {"notes": ["The numbers that follow are only as calculated, and are too unsure to count as results. The response to a field didn't converge with the k-points of our usual mesh, and no finer one was run. The DFT code puts the error of ε∞ at 25.", "Electronic permittivity ε∞, with the ions held: 39.96 in the plane of a and b and 19.39 along c, with a mean of 33.10. Well below the gap and above the vibrations, the mean gives a refractive index of 5.753, and the birefringence is 1.918, with the lower index for a field along c.", "Born charges in e, as means over directions: Ge +5.82 (principal values +3.87, +6.80 and +6.80), As +8.02 (principal values +3.01, +10.53 and +10.53), Se1 −5.92 (principal values −6.95, −6.95 and −3.88), Se2 −5.03 (principal values −7.08, −7.08 and −0.94), Se3 −5.86 (principal values −6.78, −6.78 and −4.00).", "Where the gap without exact exchange is narrow or closed, as it is here, HSE06's electronic permittivity can be far off.", "The structure's stability wasn't tested in HSE06. In r²SCAN+rVV10 a vibration at Γ is imaginary, at 78i cm⁻¹.", "The remaining notes are on the crystal's structure and ground state.", "At its size, the gap in r²SCAN+rVV10 is typically 20 to 40% too narrow, by our tests, and can be under half the real one."]}, "run_times": {"this_property": ["HSE06 single point (9 atoms, 72 k-points): 27 s on 16 vCPUs (AMD EPYC).", "HSE06 DFPT permittivity and Born charges with their ground state (9 atoms, 72 k-points, 72-point k-mesh for the field's response in a reduced basis, 9-point k-mesh for the exact exchange in that response): 18 min on 32 vCPUs (AMD EPYC).", "Together these used 10 vCPU-hours."]}}